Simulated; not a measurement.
{"material": "amorphous Y₁O₁.₀₉N₀.₂₇ on monolayer WSe₂", "family": "amorphous insulators on monolayer channels", "design": {"channel": "WSe2", "host": "Y", "guest": null, "share": 0.4, "nitrogen": 0.2}, "what": "one periodic stack of partly crystallised Y₁O₁.₀₉N₀.₂₇ and monolayer WSe₂, with two interfaces", "formula": "W12Y50H8N14O58Se24", "method": "A stack is periodic, with one perfect trigonal prismatic sheet of 12 formula units between the two faces of a film of the insulator. The film was melted and quenched alone by the learned potential PET-MAD, with every mass set to 25 u, and four hydrogens on each face, which extra anions balance (two H₂O in an oxide). Restraints kept it within 21 Å, the anions apart, and each hydrogen on an anion near its face. That potential, with D3's dispersion, laid the sheet on the film and set the stack's height. Then r²SCAN+rVV10 relaxed its atoms for up to about eight steps at Γ, and r²SCAN at one other k-point lined up the sheet and the film's middle by the potentials at their atoms. The insulator's edges are medians over 6 cells of the glass alone, which PET-MAD quenched and r²SCAN relaxed. They are from PBE0 with 1/ε∞ of exact exchange, in one snapshot of PET-MAD's zero-point and 300 K vibrations. The sheet is cut from the 2H crystal, as r²SCAN+rVV10 relaxes that. Its edges are the free sheet's in HSE06, each moved as spin–orbit coupling moves r²SCAN's. The code is our DFT code, but for the crystal, the spin–orbit shifts and the glass's ε∞, which are VASP's.", "check_against_measurements": {"summary": "This method failed its check, against 20 barriers for holes by photoemission on MoS₂ and WS₂ of one or more layers. A change of insulator was 1.31 eV off (root mean square), where 0.5 was allowed and predicting no change gives 1.28. The values were 1.0 eV off, and the worst, one each of TiO₂ and ZnO, 2.5 eV. Three changes of channel on silica were 0.95 eV off, against 0.57. Six conduction edges by internal photoemission were from 0.4 eV too low to 1.4 eV too high. These figures are from before hydrogen was tethered to the anions in the melt. The channel's gap, which the barrier for electrons subtracts, is unchecked, as are the density, the permittivity and the bonds.", "properties": {}}, "caveats": ["The barriers rest on the dipoles of the film's faces, which the potential and the assumed amount of hydrogen set, and the standard errors leave that out. The potential feels no long-range field, and nothing keeps a film unpolarised. So a stack's barriers are for the film's middle, between faces whose own can differ by 2 eV. An insulator that is grown on a sheet may meet it quite differently, and its screening of the sheet's gap isn't included.", "A stack has a gap if r²SCAN gives it over 0.3 eV at its one k-point. The others are averaged in, and the mean is unsound if they are the majority.", "By our own rule, a cell is partly crystallised if its cations' strongest Bragg peak is over half a perfect crystal's. Glassy ones have 0.15 to 0.4 of it, and some lie between.", "The hybrid's gaps of these glasses can miss those of real films by about 2 eV either way. Silica's is 9.9 eV against a measured 8.9 (Afanas'ev and Stesmans, 2000).", "The quick quench leaves defects in some films, such as molecules of water, or silicon with under four anions."], "this_stack": {"electron_barrier_ev": 2.719, "hole_barrier_ev": -0.682, "r2scan_gap_at_one_k_point_ev": 0.089}, "mean_of_all_stacks": {"electron_barrier_ev": 2.386, "hole_barrier_ev": -0.349, "percent_with_a_gap": 56.25}, "partly_crystallised": true, "strongest_bragg_peak_of_the_cations": 0.595, "closest_pair_across_without_hydrogen": {"atoms": "Se–O", "angstrom": 2.86}, "hydrogens_on_no_anion": 0, "oxygens_with_two_or_more_hydrogens": 0, "quench_ps": 13.8, "structure_from_learned_potential": {"lattice_angstrom": [[11.424, 0.0, 0.0], [-5.712, 9.894, 0.0], [0.0, 0.0, 25.169]], "sites_fractional": [["W", 0.186, 0.6418, 0.0679], ["Se", 0.8532, 0.3084, 0.0006], ["Se", 0.8522, 0.309, 0.1334], ["W", 0.353, 0.9745, 0.0674], ["Se", 0.0187, 0.6398, 0.0014], ["Se", 0.0163, 0.6395, 0.1327], ["W", 0.1827, 0.1399, 0.0684], ["Se", 0.8507, 0.8084, 0.0012], ["Se", 0.8506, 0.8079, 0.1338], ["W", 0.35, 0.4743, 0.0676], ["Se", 0.0192, 0.1415, 0.0015], ["Se", 0.0177, 0.1421, 0.1344], ["W", 0.5194, 0.8096, 0.0673], ["Se", 0.1839, 0.4747, 0.0015], ["Se", 0.1847, 0.4752, 0.1338], ["W", 0.521, 0.3092, 0.0676], ["Se", 0.1848, 0.9747, 0.002], ["Se", 0.1832, 0.9711, 0.1324], ["W", 0.6856, 0.6409, 0.0674], ["Se", 0.3508, 0.305, 0.0033], ["Se", 0.3516, 0.3087, 0.1332], ["W", 0.8524, 0.9757, 0.0678], ["Se", 0.5176, 0.641, 0.0017], ["Se", 0.5179, 0.6409, 0.1323], ["W", 0.6878, 0.1423, 0.0666], ["Se", 0.3524, 0.8088, 0.0019], ["Se", 0.3534, 0.8085, 0.1334], ["W", 0.8497, 0.4734, 0.0669], ["Se", 0.5192, 0.1414, 0.0009], ["Se", 0.523, 0.1421, 0.1318], ["W", 0.0161, 0.8065, 0.0672], ["Se", 0.6844, 0.4748, 0.0005], ["Se", 0.6858, 0.4751, 0.1339], ["W", 0.0183, 0.3079, 0.0676], ["Se", 0.6868, 0.9752, 0.0011], ["Se", 0.6855, 0.9757, 0.1336], ["O", 0.4488, 0.007, 0.6938], ["O", 0.8439, 0.1644, 0.6183], ["O", 0.3135, 0.8178, 0.3477], ["Y", 0.432, 0.0147, 0.4027], ["Y", 0.2108, 0.5054, 0.7356], ["Y", 0.8913, 0.8603, 0.7233], ["N", 0.6883, 0.0584, 0.7668], ["Y", 0.8913, 0.8491, 0.2701], ["O", 0.7717, 0.3656, 0.2784], ["O", 0.9242, 0.5661, 0.8161], ["O", 0.0279, 0.4967, 0.3249], ["Y", 0.8034, 0.3335, 0.6078], ["N", 0.1932, 0.5572, 0.4225], ["O", 0.2197, 0.1827, 0.818], ["O", 0.902, 0.9249, 0.3473], ["Y", 0.4731, 0.6549, 0.6056], ["Y", 0.5533, 0.5651, 0.7196], ["Y", 0.0818, 0.2868, 0.6063], ["Y", 0.5349, 0.5574, 0.3073], ["Y", 0.8917, 0.53, 0.7285], ["N", 0.4407, 0.6597, 0.4997], ["O", 0.2259, 0.827, 0.6305], ["Y", 0.4518, 0.9392, 0.84], ["Y", 0.4213, 0.6759, 0.4095], ["O", 0.0119, 0.7486, 0.3007], ["Y", 0.9684, 0.5626, 0.2582], ["Y", 0.2237, 0.1643, 0.5126], ["N", 0.345, 0.1361, 0.4481], ["O", 0.4788, 0.9758, 0.2609], ["N", 0.5893, 0.2146, 0.3714], ["Y", 0.5416, 0.2466, 0.5095], ["Y", 0.7681, 0.6288, 0.5986], ["O", 0.3367, 0.7555, 0.8882], ["O", 0.1872, 0.5281, 0.8263], ["O", 0.2345, 0.8647, 0.8157], ["O", 0.2972, 0.0845, 0.5797], ["N", 0.7131, 0.4769, 0.5217], ["O", 0.3614, 0.1227, 0.231], ["O", 0.9175, 0.237, 0.3947], ["Y", 0.9576, 0.2298, 0.4799], ["O", 0.9835, 0.7604, 0.542], ["Y", 0.1179, 0.9666, 0.8244], ["O", 0.9457, 0.1677, 0.8788], ["O", 0.1523, 0.3101, 0.52], ["O", 0.6901, 0.8142, 0.693], ["Y", 0.5441, 0.8733, 0.7112], ["O", 0.7776, 0.6361, 0.7456], ["Y", 0.8043, 0.6595, 0.8344], ["N", 0.3447, 0.4317, 0.8929], ["O", 0.0139, 0.0432, 0.5687], ["O", 0.0454, 0.8134, 0.4178], ["O", 0.591, 0.5494, 0.8407], ["Y", 0.8381, 0.7033, 0.3829], ["N", 0.737, 0.7746, 0.438], ["O", 0.1896, 0.707, 0.2411], ["O", 0.4687, 0.3497, 0.2928], ["O", 0.5524, 0.8861, 0.6078], ["O", 0.425, 0.3455, 0.5334], ["O", 0.3716, 0.4754, 0.7766], ["Y", 0.4374, 0.3115, 0.6222], ["Y", 0.1303, 0.6692, 0.857], ["Y", 0.9194, 0.5645, 0.4965], ["O", 0.4103, 0.6451, 0.6901], ["Y", 0.8951, 0.8822, 0.5024], ["Y", 0.2173, 0.5204, 0.5094], ["O", 0.5558, 0.9003, 0.415], ["Y", 0.1295, 0.312, 0.844], ["Y", 0.5857, 0.8868, 0.5116], ["O", 0.4857, 0.3263, 0.7313], ["O", 0.3116, 0.0614, 0.3359], ["Y", 0.2426, 0.2159, 0.2718], ["N", 0.0658, 0.2847, 0.7614], ["Y", 0.1227, 0.03, 0.3871], ["Y", 0.2253, 0.9135, 0.2723], ["Y", 0.8815, 0.2035, 0.7135], ["Y", 0.0972, 0.9147, 0.6058], ["O", 0.0107, 0.7829, 0.8869], ["Y", 0.1451, 0.3964, 0.3536], ["Y", 0.1109, 0.674, 0.3805], ["O", 0.2414, 0.2793, 0.6498], ["O", 0.154, 0.3494, 0.2624], ["Y", 0.374, 0.7447, 0.2765], ["Y", 0.167, 0.179, 0.7256], ["O", 0.7685, 0.3204, 0.7042], ["Y", 0.1072, 0.6006, 0.6259], ["O", 0.2486, 0.5421, 0.5948], ["Y", 0.5874, 0.5801, 0.4892], ["O", 0.4172, 0.7869, 0.7808], ["Y", 0.5753, 0.1854, 0.7424], ["O", 0.5748, 0.7456, 0.255], ["O", 0.747, 0.6515, 0.3027], ["O", 0.0936, 0.0028, 0.2574], ["O", 0.8788, 0.5351, 0.4084], ["Y", 0.4224, 0.2932, 0.3843], ["Y", 0.8033, 0.9474, 0.6177], ["O", 0.3613, 0.5855, 0.3268], ["N", 0.9759, 0.4222, 0.539], ["Y", 0.2414, 0.8582, 0.7243], ["Y", 0.8162, 0.3481, 0.3644], ["Y", 0.439, 0.3335, 0.8178], ["Y", 0.4147, 0.634, 0.8435], ["N", 0.5608, 0.5281, 0.635], ["N", 0.7053, 0.7715, 0.5561], ["O", 0.9023, 0.8158, 0.6417], ["O", 0.4852, 0.1559, 0.822], ["O", 0.8928, 0.5464, 0.637], ["O", 0.0379, 0.4019, 0.666], ["N", 0.1212, 0.9572, 0.735], ["Y", 0.5557, 0.2141, 0.2834], ["Y", 0.4361, 0.9996, 0.6009], ["O", 0.1156, 0.6388, 0.7174], ["Y", 0.7753, 0.9715, 0.4024], ["O", 0.9578, 0.0662, 0.6882], ["O", 0.8894, 0.8839, 0.814], ["O", 0.5167, 0.5196, 0.3983], ["O", 0.7913, 0.0318, 0.4883], ["O", 0.5038, 0.0277, 0.5139], ["O", 0.608, 0.866, 0.8717], ["N", 0.2155, 0.2463, 0.3561], ["O", 0.5785, 0.2277, 0.599], ["Y", 0.8022, 0.0175, 0.8319], ["O", 0.0336, 0.0743, 0.4548], ["H", 0.3658, 0.1256, 0.1929], ["H", 0.1347, 0.3837, 0.2307], ["H", 0.5077, 0.9874, 0.2242], ["H", 0.588, 0.744, 0.2171], ["H", 0.6021, 0.8592, 0.91], ["H", 0.4395, 0.4596, 0.9063], ["H", 0.2908, 0.4069, 0.9274], ["H", 0.0053, 0.8054, 0.9234]]}, "structure_after_r2scan": {"lattice_angstrom": [[11.424, 0.0, 0.0], [-5.712, 9.894, 0.0], [0.0, 0.0, 25.169]], "sites_fractional": [["W", 0.2025, 0.6242, 0.068], ["Se", 0.8676, 0.2858, 0.9999], ["Se", 0.8679, 0.2872, 0.1338], ["W", 0.368, 0.9508, 0.0681], ["Se", 0.0341, 0.6196, 0.0008], ["Se", 0.0304, 0.6169, 0.1334], ["W", 0.198, 0.1183, 0.0683], ["Se", 0.866, 0.7871, 0.0021], ["Se", 0.8665, 0.7858, 0.1345], ["W", 0.3667, 0.4546, 0.0664], ["Se", 0.0349, 0.1202, 0.0004], ["Se", 0.035, 0.1222, 0.1351], ["W", 0.5336, 0.7867, 0.0681], ["Se", 0.1982, 0.4555, 0.0015], ["Se", 0.2003, 0.4547, 0.1329], ["W", 0.5366, 0.2889, 0.0675], ["Se", 0.2014, 0.9529, 0.0018], ["Se", 0.1986, 0.9494, 0.1334], ["W", 0.6999, 0.6183, 0.0676], ["Se", 0.3666, 0.284, 0.0022], ["Se", 0.3671, 0.2906, 0.1326], ["W", 0.8708, 0.9563, 0.0682], ["Se", 0.5346, 0.6213, 0.0009], ["Se", 0.5327, 0.618, 0.1334], ["W", 0.7027, 0.1213, 0.0671], ["Se", 0.369, 0.7874, 0.0011], ["Se", 0.3689, 0.7864, 0.1355], ["W", 0.8649, 0.4513, 0.0666], ["Se", 0.5339, 0.1192, 0.0013], ["Se", 0.5373, 0.121, 0.1331], ["W", 0.0327, 0.7848, 0.0675], ["Se", 0.7001, 0.4536, 0.0001], ["Se", 0.7016, 0.4537, 0.1346], ["W", 0.0325, 0.285, 0.0672], ["Se", 0.7026, 0.9538, 0.002], ["Se", 0.702, 0.9544, 0.1341], ["O", 0.4432, 0.0113, 0.6932], ["O", 0.8394, 0.1741, 0.6167], ["O", 0.3059, 0.8228, 0.3471], ["Y", 0.43, 0.0208, 0.4055], ["Y", 0.2052, 0.5104, 0.7345], ["Y", 0.8831, 0.8682, 0.7224], ["N", 0.6799, 0.0643, 0.7672], ["Y", 0.8954, 0.8577, 0.2722], ["O", 0.7674, 0.3697, 0.2793], ["O", 0.9196, 0.5746, 0.8149], ["O", 0.025, 0.5037, 0.3254], ["Y", 0.7973, 0.3418, 0.6083], ["N", 0.1915, 0.5601, 0.4217], ["O", 0.2147, 0.1886, 0.8167], ["O", 0.9028, 0.9324, 0.3479], ["Y", 0.4673, 0.6605, 0.6054], ["Y", 0.5476, 0.5732, 0.7191], ["Y", 0.076, 0.2953, 0.6069], ["Y", 0.5347, 0.5622, 0.3069], ["Y", 0.8876, 0.5375, 0.7276], ["N", 0.4357, 0.6651, 0.4997], ["O", 0.2191, 0.8325, 0.629], ["Y", 0.4514, 0.947, 0.8372], ["Y", 0.4208, 0.6789, 0.4091], ["O", 0.014, 0.7599, 0.3057], ["Y", 0.9578, 0.5712, 0.2624], ["Y", 0.2192, 0.1733, 0.5146], ["N", 0.3343, 0.1381, 0.4483], ["O", 0.4724, 0.9748, 0.2622], ["N", 0.5852, 0.22, 0.3732], ["Y", 0.535, 0.2545, 0.5114], ["Y", 0.7631, 0.6358, 0.5991], ["O", 0.3329, 0.7652, 0.8883], ["O", 0.1859, 0.5342, 0.826], ["O", 0.2351, 0.873, 0.812], ["O", 0.2923, 0.0931, 0.5812], ["N", 0.7094, 0.483, 0.5215], ["O", 0.3648, 0.1272, 0.23], ["O", 0.9107, 0.2391, 0.3953], ["Y", 0.9532, 0.2331, 0.4799], ["O", 0.9754, 0.7669, 0.5431], ["Y", 0.1161, 0.9733, 0.8222], ["O", 0.9451, 0.1738, 0.8825], ["O", 0.1464, 0.3179, 0.5208], ["O", 0.6827, 0.8204, 0.6914], ["Y", 0.5374, 0.8777, 0.7111], ["O", 0.7729, 0.6443, 0.7449], ["Y", 0.8006, 0.6692, 0.8324], ["N", 0.3455, 0.4264, 0.8924], ["O", 0.0077, 0.0492, 0.5685], ["O", 0.0386, 0.8158, 0.4214], ["O", 0.586, 0.5628, 0.8386], ["Y", 0.8357, 0.7088, 0.3827], ["N", 0.7333, 0.7801, 0.4367], ["O", 0.1801, 0.7107, 0.2394], ["O", 0.4656, 0.3537, 0.2932], ["O", 0.547, 0.8927, 0.6062], ["O", 0.4202, 0.3525, 0.5338], ["O", 0.3628, 0.4764, 0.7756], ["Y", 0.4317, 0.3176, 0.6255], ["Y", 0.1281, 0.6773, 0.8519], ["Y", 0.9161, 0.5762, 0.4965], ["O", 0.4037, 0.6506, 0.6898], ["Y", 0.8894, 0.8882, 0.5022], ["Y", 0.2113, 0.5281, 0.5094], ["O", 0.5511, 0.9046, 0.4151], ["Y", 0.1258, 0.3183, 0.8438], ["Y", 0.5792, 0.8936, 0.5107], ["O", 0.4773, 0.3296, 0.7285], ["O", 0.3093, 0.0721, 0.335], ["Y", 0.2397, 0.2153, 0.2748], ["N", 0.0534, 0.2856, 0.7633], ["Y", 0.1255, 0.0366, 0.3923], ["Y", 0.2257, 0.9185, 0.2738], ["Y", 0.874, 0.2098, 0.7133], ["Y", 0.0896, 0.9212, 0.6058], ["O", 0.011, 0.789, 0.8852], ["Y", 0.1418, 0.4001, 0.3535], ["Y", 0.1067, 0.6786, 0.3826], ["O", 0.2356, 0.2898, 0.6509], ["O", 0.1451, 0.3427, 0.2625], ["Y", 0.3629, 0.7432, 0.2777], ["Y", 0.1586, 0.1848, 0.7253], ["O", 0.762, 0.3274, 0.7036], ["Y", 0.1008, 0.6056, 0.6244], ["O", 0.2432, 0.5467, 0.5954], ["Y", 0.5852, 0.5876, 0.4906], ["O", 0.4174, 0.7865, 0.7819], ["Y", 0.5694, 0.1911, 0.7411], ["O", 0.5628, 0.7478, 0.2561], ["O", 0.7493, 0.6535, 0.2993], ["O", 0.0937, 0.0032, 0.2508], ["O", 0.8753, 0.5398, 0.408], ["Y", 0.4197, 0.2995, 0.3855], ["Y", 0.7966, 0.9558, 0.6167], ["O", 0.3566, 0.5856, 0.3262], ["N", 0.9772, 0.4408, 0.5412], ["Y", 0.2344, 0.865, 0.7214], ["Y", 0.8122, 0.3519, 0.3655], ["Y", 0.4331, 0.339, 0.8162], ["Y", 0.4113, 0.6383, 0.8427], ["N", 0.5564, 0.5348, 0.6349], ["N", 0.6975, 0.7747, 0.5548], ["O", 0.8945, 0.8243, 0.6411], ["O", 0.4781, 0.1614, 0.8205], ["O", 0.888, 0.5549, 0.6378], ["O", 0.0309, 0.4093, 0.6674], ["N", 0.1136, 0.9628, 0.7334], ["Y", 0.5516, 0.2173, 0.2856], ["Y", 0.4293, 0.005, 0.6002], ["O", 0.1124, 0.646, 0.7184], ["Y", 0.7728, 0.9777, 0.4024], ["O", 0.9511, 0.0745, 0.6867], ["O", 0.886, 0.8929, 0.8136], ["O", 0.5175, 0.5269, 0.3968], ["O", 0.7855, 0.0369, 0.4883], ["O", 0.4953, 0.0336, 0.5123], ["O", 0.6081, 0.8787, 0.871], ["N", 0.2123, 0.2511, 0.3578], ["O", 0.5722, 0.2329, 0.5995], ["Y", 0.8028, 0.0302, 0.8316], ["O", 0.0266, 0.0812, 0.4557], ["H", 0.362, 0.129, 0.1921], ["H", 0.1208, 0.3797, 0.2331], ["H", 0.4996, 0.9898, 0.2253], ["H", 0.6029, 0.7856, 0.2222], ["H", 0.6004, 0.8693, 0.9091], ["H", 0.4428, 0.4677, 0.9053], ["H", 0.2902, 0.3786, 0.9252], ["H", 0.0074, 0.8173, 0.9209]]}, "definitions": "The barrier for holes is the channel's valence edge less the insulator's, and that for electrons is the insulator's conduction edge less the channel's. By our own rule, the glass's valence edge passes over one filled level for every 20 anions, which in oxides usually puts it 0.2 to 0.7 eV under the highest, and with nitrogen can put it further. Its conduction edge passes over up to as many empty levels that are spread over fewer than ten atoms.", "run_times": ["r²SCAN and HSE06 on the channel in our DFT code, 2 runs (3 to 12 atoms): 24 to 45 s each on 16 vCPUs (AMD EPYC, Intel Xeon).", "melt, quench and vibrations of the glass with PET-MAD, 6 runs (97 atoms): 2,168 to 2,797 s each on 4 vCPUs (AMD EPYC).", "r²SCAN relaxation of the glass in our DFT code, 6 runs (97 atoms): 116 to 589 s each on 16 vCPUs (AMD EPYC, Intel Xeon).", "levels of the glass in our DFT code, once with HSE06 and twice with dielectric-dependent PBE0, 6 runs (97 atoms): 223 to 347 s each on 16 vCPUs (AMD EPYC).", "melt and quench of the film with PET-MAD, 16 runs (130 atoms): 1,766 to 2,475 s each on 4 vCPUs (AMD EPYC).", "relaxation of the sheet on the film with PET-MAD and D3, 16 runs (166 atoms): 445 to 884 s each on 4 vCPUs (AMD EPYC).", "r²SCAN+rVV10 relaxation of the stack in our DFT code, 16 runs (166 atoms): 114 to 439 s each on 16 vCPUs (AMD EPYC, Intel Xeon)."]}